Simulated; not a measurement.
{"formula": "SrSc2Ga4", "space_group": "Immm", "property": "plasma frequency and Fermi velocity", "method": {"name": "r²SCAN", "program": "The DFT code and BoltzTraP2 26.3.1", "known_error": "In our tests on 28 metals, its plasma frequencies missed the measured ones by 13% in the median and were mostly too high, most of all in the magnets Fe and FeSn, at 1.7 and 2.6 times the measured."}, "notes": ["BoltzTraP2 interpolated the bands from 605 irreducible k-points. The sums over the Fermi surface are at 300 K, without spin–orbit coupling. The plasma frequency is Drude's, unscreened. All electrons are taken to have one mean free path λ, which isn't calculated. Correlations that make electrons heavier are left out."], "values": {"plasma_frequency_eV": 2.94, "rms_fermi_velocity_1e5_m_per_s": 3.69, "resistivity_times_mean_free_path_1e-16_ohm_m2": 22.4, "lowest_plasma_frequency_eV": 1.96, "highest_plasma_frequency_eV": 3.68, "resistivity_times_mean_free_path_along_best_axis_1e-16_ohm_m2": 14.5, "resistivity_times_mean_free_path_along_worst_axis_1e-16_ohm_m2": 49.0}, "structure": {"cell": {"a": 4.171, "b": 4.119, "c": 17.904}, "sites": [["Sr", "2a", 0, 0, 0], ["Sc", "4j", 0.5, 0, 0.3121], ["Ga", "4i", 0, 0, 0.426], ["Ga", "4j", 0.5, 0, 0.1551]], "relaxed_in": "r²SCAN", "starting_structure": "a calculated one from the Alexandria database"}, "ground_state": {"method": "r²SCAN", "program": "dft", "energy_above_hull_meV_per_atom": 86, "magnetic_order": "none"}, "notes_on_the_results": {"notes": ["The plasma frequency is 3.68 eV along a, 2.91 along b and 1.96 along c, with a root mean square of 2.94. On their own k-mesh, these sums have 0.53 states per eV and atom at the Fermi level.", "The resistivity times λ is 14.5 × 10⁻¹⁶ Ω m² along a, 22.3 along b and 49.0 along c, with a harmonic mean of 22.4."]}, "run_times": {"this_property": ["r²SCAN single point with band energies (7 atoms, 320 k-points, bands at 98 k-points): 17 s on 4 vCPUs (AMD EPYC).", "r²SCAN single point with band energies, 4 runs (7 atoms, 320 k-points): from 11 s (bands at 320 k-points) to 14 s (bands at 282 k-points) on 16 vCPUs, summing to 49 s.", "BoltzTraP2, band interpolation and Boltzmann transport, 3 runs (7 atoms, 8 bands): from 3 s (98 irreducible k-points) to 5 s (605 irreducible k-points) on 4 vCPUs (AMD EPYC), summing to 12 s.", "Together these used 15 vCPU-minutes."]}}